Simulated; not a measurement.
{"formula": "Ni3Ga", "space_group": "Pm-3m", "property": "electric field gradients and quadrupole couplings", "method": {"name": "r²SCAN", "program": "our DFT code", "known_error": "In our tests on 74 crystals, none a known magnet or with a U, 83 quadrupole couplings lay typically 10% from the measured ones, but small ones can be far off, and in four salts with nearly degenerate d orbitals Fe's Mössbauer splittings were mostly 1.6 to 3 times too large."}, "notes": ["The gradients are for atoms at rest. Vzz is the tensor's principal value of largest size. A coupling is the size of eQVzz/h, for the isotope's tabulated quadrupole moment Q (Stone, IAEA, INDC(NDS)-0833, 2021).", "The gradient at Ni is less sure than the known error says. In our repeats of gradients over 0.3 × 10²¹ V/m² that passed our other checks, our DFT code's and VASP's sizes differed by over a quarter at 17 of 48 sites of Ni and 12 of 44 of Ir, against 4% of all others.", "The gradients are those of the magnetic state, whose order, uneven filling of the orbitals or slight distortion can give a site a gradient or an asymmetry that the structure's symmetry forbids. Where it makes a site's atoms differ, the largest is given. An NQR line leaves out the hyperfine field of that order, which would split it.", "The remaining notes are on the crystal's structure and ground state.", "r²SCAN can give a metal moments that are too large, or that the real one lacks, and can choose the wrong order."], "values": {"sites": {"Ni": {"Vzz_1e21_V_per_m2": -1.82, "asymmetry": 0.0, "Vzz_axis": "along ⟨100⟩", "isotope": "61Ni", "quadrupole_coupling_size_MHz": 7.15, "highest_NQR_line_MHz": 3.57}, "Ga": {"Vzz_1e21_V_per_m2": 0.0}}}, "structure": {"cell": {"a": 3.539}, "sites": [["Ni", "3c", 0, 0.5, 0.5], ["Ga", "1a", 0, 0, 0]], "relaxed_in": "r²SCAN", "starting_structure": "a calculated one from the Materials Project"}, "ground_state": {"method": "r²SCAN", "program": "our DFT code", "energy_above_hull_meV_per_atom": 0, "magnetic_order": "ferromagnetic"}, "notes_on_the_results": {"notes": ["By Löwdin's projections, Ni's d orbitals hold 8.84 electrons, and dxy + dx²−y² − (dxz + dyz)/2 − dz² is +0.04, with z along the axis of Vzz. These counts move charge from anions to cations, so they compare only between sites with like neighbours, and to about 0.03 electron. A positive imbalance makes Vzz more positive, but uneven p orbitals, which aren't counted, often outweigh it."]}, "run_times": {"this_property": ["Our DFT code, r²SCAN single point with electric field gradients (4 atoms, 21,296 k-points, spin-polarised): 18 s on 16 vCPUs (AMD EPYC).", "Our DFT code, r²SCAN single point with electric field gradients (4 atoms, 8,192 k-points, spin-polarised): 52 s on 4 vCPUs (Intel Xeon).", "Our DFT code, r²SCAN single point (4 atoms, 4,394 k-points, spin-polarised): 15 s on 4 vCPUs (AMD EPYC).", "Together these used 9.3 vCPU-minutes."]}}